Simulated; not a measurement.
{"formula": "Co2Ge3Se3", "space_group": "R-3", "property": "spin–orbit splittings at the band edges", "method": {"name": "r²SCAN with spin–orbit coupling", "program": "dft", "known_error": "In our tests on 11 semiconductors with no atom heavier than tellurium, r²SCAN's split-off energies were typically 5% under the measured ones (in Carrier and Wei, arXiv:cond-mat/0403409), while its gaps are usually too narrow, and its spin splittings have had only one test against measurement (Sakano et al., arXiv:1205.3005)."}, "notes": ["The bands, and so the gap, were made self-consistent with spin–orbit coupling, with no atom moved.", "The crystal has an inversion, which with time reversal keeps every level twofold, so no band's spins are split.", "Coordinates of k are in the reciprocal axes of the conventional cell."], "structure": {"cell": {"a": 11.719, "c": 14.382}, "sites": [["Co", "6c", 0, 0, 0.2499], ["Co", "18f", 0.0009, 0.5001, 0.2517], ["Ge", "18f", 0.0039, 0.167, 0.8396], ["Ge", "18f", 0.0575, 0.7864, 0.4433], ["Se", "18f", 0.0186, 0.1803, 0.3344], ["Se", "18f", 0.0541, 0.601, 0.6006]], "relaxed_in": "r²SCAN", "starting_structure": "a measured one from the Crystallography Open Database"}, "values": {"r²SCAN_gap_without_the_coupling_eV": 0.74, "r²SCAN_gap_with_the_coupling_eV": 0.73, "valence_top_at": "Γ", "conduction_bottom_at": "near k = (0.39, −0.15, 0.59)", "valence_spin_splitting_meV": 0, "valence_spin_splitting_coefficient_α_eV_Å": 0, "conduction_spin_splitting_meV": 0, "conduction_spin_splitting_coefficient_α_eV_Å": 0}, "ground_state": {"method": "r²SCAN", "program": "dft", "energy_above_hull_meV_per_atom": 0, "magnetic_order": "none"}, "notes_on_the_results": {"notes": ["Without the coupling, neither edge is a threefold level that lies clear of the other bands, so no split-off energy is given.", "The remaining notes are on the crystal's structure and ground state.", "An atom of Co has a shortest bond of 2.35 Å, against 2.10 in the starting structure.", "The crystal's relaxation began in space group R3 with 32 atoms in the primitive cell, and ended within 0.03 Å of the higher symmetry of space group R-3.", "At its size, the gap in r²SCAN is typically 20 to 40% too narrow, by our tests, and can be under half the real one."]}, "run_times": {"this_property": ["r²SCAN+SOC single point with band energies (32 atoms, 32 k-points, with a search for the band edges over many further k-points): 1.7 min on 16 vCPUs (AMD EPYC)."]}}